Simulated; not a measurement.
{"formula": "Y2O3", "space_group": "Pnma", "property": "point defect", "of": {"defect": "F on O's site", "site": ["O", "4c", 0.0255, 0.25, 0.3916]}, "method": {"name": "DD-RSH-CAM supercell at one k-point, with the atoms held where r²SCAN left them after a search in PBEsol, and corrected for its size", "program": "VASP 6.6.1, with our DFT code for the band gap and the permittivities, and pydefect 0.10.1 for the correction", "known_error": "Seventeen donors' levels were 0.19 eV from measured ones on average, but the six deeper than 0.1 eV were 0.4 off and the worst 1.7."}, "notes": ["Charges from +1 to −1 were calculated, in a supercell of 120 atoms whose images lie 11.6 Å apart. There, at one mean-value k-point, away from Γ, VASP relaxed twelve defect structures with PBEsol, and then, with r²SCAN, the best at each charge that the defect held. A relaxation stops, often at its first step in the second functional, once it is predicted to gain under 4 meV more in the first or 8 meV in the second, and that gain is counted. One that runs out of steps may have up to 50 meV left. The size correction (after Kumagai and Oba) uses a static permittivity of 20 to 31 by axis. Of three sites it is on the one that is lowest at a charge of +1, by 0.08 and 0.36 eV in PBEsol. Its other charges were started only there, and on another site its levels may differ.", "Only the nearest neighbours are listed, so longer bonds may be left out.", "The remaining notes are on the crystal's structure and ground state.", "The gap in r²SCAN is typically 20 to 30% too narrow, by our tests."], "caution": "Some of these results are doubtful; see the notes after them.", "values": {"host_band_gap_eV": 5.38, "stable_charges": [1, 0], "transition_levels": [{"charges": "+1/0", "above_valence_band_eV": 5.37, "below_conduction_band_eV": 0.02, "kind": "shallow donor"}]}, "structure": {"cell": {"a": 5.975, "b": 3.315, "c": 12.926}, "sites": [["Y", "4c", 0.1822, 0.25, 0.198], ["Y", "4c", 0.2594, 0.25, 0.9492], ["O", "4c", 0.0255, 0.25, 0.3916], ["O", "4c", 0.1287, 0.25, 0.7806], ["O", "4c", 0.3614, 0.25, 0.5631]], "relaxed_in": "r²SCAN", "starting_structure": "a calculated one from the Materials Cloud three-dimensional crystals database, as copied in the data set Massive Atomic Diversity"}, "ground_state": {"method": "r²SCAN", "program": "our DFT code", "energy_above_hull_meV_per_atom": 101, "magnetic_order": "none"}, "notes_on_the_results": {"notes": ["VASP then ran DD-RSH-CAM on two of the defect's structures and on the perfect cell, with the atoms held. Those are the states that were stable in r²SCAN or might become so, and the hybrid hasn't tested any other charge. The valence-band top is the perfect cell's highest level, moved by r²SCAN's step from its k-point to the true top, and the gap of 5.4 eV is DD-RSH-CAM's by our DFT code. DD-RSH-CAM's share of exact exchange falls from 100% at short range to 23% at long range, which is the inverse of the crystal's electronic permittivity, and is half way between at 0.3 Å.", "As the Fermi level rises through the gap, the defect's charge goes from +1 to 0. (+1/0) is shallow: no deeper state of its electron was found, and a hydrogen-like model with a calculated band mass of 0.68 free-electron masses binds it by roughly 0.016 eV. No negative state was found to be stable in the gap.", "Counting from the valence-band top, the study from r²SCAN's energies, in HSE06's gap of 4.3 eV, has (+1/0) shallow, about 0.016 eV from the conduction-band bottom by a hydrogen-like model.", "At a charge of +1, it has 5 Y at 2.32 to 2.79 Å, where O had 5 Y at 2.23 to 2.67 Å.", "In DD-RSH-CAM some of the charge is in a band at a charge of 0, so that state is left out.", "At a charge of −1 the extra electrons spread widely from each of the search's usual starting structures that settled in PBEsol, whose conduction band lies too low. So four distorted starting structures were relaxed again at a k-point where that band lies 0.44 eV higher. None gave a settled structure with those electrons localised in the gap. A DX centre isn't ruled out.", "These further numbers aren't settled. A state at a charge of 0 isn't counted, since some of the charge is in a band. If it is counted, then by DD-RSH-CAM's own states, at +1 and 0, (+1/0) lies 0.08 eV below the conduction-band bottom. The energy of so spread an electron depends on the cell. At its one k-point, the perfect crystal's lowest empty level lies 0.32 eV above the conduction-band bottom, and the electron gains up to 0.35 eV by exchange with itself.", "A shallow level's depth isn't the hybrid's own, since the model takes its mass and permittivity from the study in r²SCAN. In our tests on nine oxides of Zn, Cd or main-group metals, DD-RSH-CAM's gap was always wider than the measured one, by 0.7 eV on average. So this gap may be too wide, and levels may lie nearer one edge or both than is given.", "The remaining notes are on the crystal's structure and ground state.", "The crystal lies 101 meV per atom above another structure of this formula, a measured one (COD 1513300) in space group Ia-3."]}, "run_times": {"this_property": ["Our DFT code, r²SCAN DFPT permittivity and Born charges with their ground state (20 atoms, 36 k-points, further k-points of its own for the field's response): 17 s on 16 vCPUs (AMD EPYC).", "Our DFT code, RPA@r²SCAN dielectric matrix at one q-point with its ground state (20 atoms, 4 k-points, 1,068 empty bands, 150 eV screening cutoff): 45 s on 16 vCPUs (AMD EPYC).", "Our DFT code, DD-RSH-CAM single point (20 atoms, 24 k-points): 58 s on 16 vCPUs (AMD EPYC).", "Our DFT code, DD-RSH-CAM's screened stand-in single point with band energies (20 atoms, 24 k-points, bands at 2 k-points): 55 s on 16 vCPUs (AMD EPYC).", "Our DFT code, r²SCAN single point (20 atoms, 36 k-points): 11 s on 4 vCPUs (AMD EPYC).", "Our DFT code, HSE06 single point with band energies (20 atoms, 24 k-points, bands at 2 k-points): 54 s on 16 vCPUs (AMD EPYC).", "Our DFT code, r²SCAN single point with band energies (20 atoms, 135 k-points, bands at 4 k-points): 18 s on 4 vCPUs (AMD EPYC).", "Our DFT code, r²SCAN DFPT Γ-point phonons, permittivity and Born charges with their ground state (20 atoms, 36 k-points, further k-points of its own for the field's response): 48 s on 16 vCPUs (AMD EPYC).", "pydefect, finite-size charge corrections, 14 runs: 2 to 3 s each on 4 vCPUs (AMD EPYC), summing to 38 s.", "Its runs, timed or not, include those on the perfect crystal, and the semilocal search for the defect's structures."]}}